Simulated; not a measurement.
{"title": "The residual resistivity of TiSi (FeB type) with vacancies on sites of Si, 3.1 for each 100 of all its sites, which is 6% of its Si sites", "composition, at.%": {"Ti": 51.6, "Si": 48.4}, "the perfect crystal": "TiSi (FeB type), Pnma (62)", "series": ["The residual resistivity of TiSi (FeB type) with vacancies on sites of Si", "The residual resistivity of TiSi (FeB type) with defects, about 3 for each 100 of all the crystal's sites", "The residual resistivity of silicides with vacancies on sites of Si, about 3 for each 100 of all the crystal's sites"], "method": "The Kubo–Greenwood formula, summed by our own script on the levels and velocities of plane-wave PAW DFT in VASP 6.6.1, in PBEsol, r²SCAN and LDA, all on structures that PBEsol relaxed at 400 eV on 2×2×2 k-points. Each method has one self-consistent run on each cell, on 8 other inequivalent k-points, at 400 eV, with a Gaussian smearing of 0.1 eV and the PBE PAW datasets Si and Ti_pv. The moments are collinear and began parallel, but were free to turn over, and no other magnetic order was tried. Each spin's resistivity is fitted alone, and the two are combined in parallel, as if no spin flipped. PBEsol comes first, since r²SCAN tends to overestimate metals' moments. Since weak moments are easily lost, each run's charge first settled without spin, and moments of 1.2 μB on each Ti then had 20 steps of plain mixing, before Pulay's. The atoms' relaxation had no spin. The perfect crystal was run without spin. A periodic cell conducts perfectly by itself, so each one's conductivity, as a mean over directions, was summed with an added scattering rate η of 0.1 to 0.5 eV (a Lorentzian's half width), and fitted to 1/(ρ + aη) + cη. The result is the cells' mean ρ, and the extrapolation is our own. The atoms are at rest, so it leaves out phonons, as well as grain boundaries, surfaces, spin–orbit coupling and localisation beyond the cell.", "structures found by": "Three supercells of different shapes each had 96 Ti and 96 Si sites. In each, 6 random Si atoms were taken out. Each cell was shaken and relaxed on the learned potential PET-MAD, and PBEsol then relaxed its atoms and its cell. The disorder is frozen in, and wasn't annealed. We didn't calculate whether the crystal would hold so much, or would hold it in this form, so a real film may instead have other defects, clusters or a second phase.", "our tests": "We compared about 680 of our results with about 3 defects for each 100 sites, in PBEsol, with the dilute limit by another method and program, which they needn't match exactly. In hosts with ample carriers, about 530 defects with no spin gave a median of 0.99 times that limit, with four fifths between 0.78 and 1.22 times, and all between 0.3 and 2.5. Another 70 weak scatterers, whose limit is under 5 µΩ·cm, gave 0.8 to 2.3 times, and 34 that were run with spin 0.2 to 1.9. In semimetals and other hosts with few carriers, 46 gave 0.1 to 3.3 times. That leaves out the cases that we call unresolved and ten whose guests lay in another place, and no larger amount was compared. The functionals share these errors, so their spread is no bound on them.", "lab check": "This method narrowly passed its lab check on crystals. r²SCAN (or PBEsol, for three with moments) was off by a factor of 1.32 on average, where our limit for passing is 1.35, against the measured residual resistivities of 21 crystals with 2 to 26% of vacancies or solutes. It gave 0.6 to 1.3 times the measured value, but 3.5 times for one nitride whose perfect crystal is unstable. It put in the right order all ten pairs that differ only in amount, and whose measured values differ by over 20%. None had interstitials or exchanged atoms, and none was of NiAl, TiN, Ru, Mo, Rh or Ir.", "doubts": ["Its moments began parallel, and its electrons' spins never flip. Unaligned moments or spin–orbit coupling could raise the value. r²SCAN tends to overestimate metals' moments.", "Some of these results are doubtful; see the notes after them."], "results": {"PBEsol": {"the same for each spin alone, along the starting moments and against them, as a mean over the cells with spin, µΩ·cm": [280, 280], "the same for the perfect crystal, which should give zero, µΩ·cm": 35.9, "states at the Fermi level, per eV and atom": 0.56, "the perfect crystal's states there": 0.27, "mean and largest size of an atom's moment, μB": [0.0, 0.1], "each cell's net moment and the sum of its atoms' moments' sizes, μB": [[0.0, 0.0], [0.0, 0.0]]}, "LDA": {"the same for each spin alone, along the starting moments and against them, as a mean over the cells with spin, µΩ·cm": [280, 280], "the same for the perfect crystal, which should give zero, µΩ·cm": 36.3, "states at the Fermi level, per eV and atom": 0.56, "the perfect crystal's states there": 0.28, "mean and largest size of an atom's moment, μB": [0.0, 0.0], "each cell's net moment and the sum of its atoms' moments' sizes, μB": [[0.0, 0.0], [0.0, 0.0], [0.0, 0.0]]}}, "the methods' range, as % of their mean": 6, "the resistivity over the number of defects for each 100 of all the sites, µΩ·cm": {"PBEsol": 45, "LDA": 45}, "the relaxed cells, in PBEsol": {"density, g/cm³": 4.28, "the perfect crystal's density, g/cm³": 4.34, "swelling over the perfect crystal with as many sites, % by volume (unsure by 0.5 points or more)": -0.9, "the largest principal strain of any cell against the perfect crystal, at equal volumes, % (unsure by up to 2 points)": 0.5, "rms move of the atoms from their sites, Å": 0.05, "shortest and typical distance from an atom of the first element to the nearest of the second, Å": {"Si–Si": [2.36, 2.38], "Si–Ti": [2.5, 2.54], "Ti–Ti": [3.07, 3.15]}}, "the first cell": {"vectors, Å": [[-12.93, -0.001, 0.002], [-0.001, -14.371, -0.003], [-0.003, 0.003, 14.874]], "atoms, Å": [["Si", -2.94, -9.89, 4.21], ["Si", -3.53, -8.09, 0.71], ["Si", -0.24, -7.97, 1.86], ["Si", -6.18, -9.91, 3.19], ["Si", -2.95, -9.87, 9.19], ["Si", -3.5, -8.09, 5.67], ["Si", -0.28, -8.09, 6.7], ["Si", -6.17, -9.88, 8.16], ["Si", -2.95, -9.87, 14.14], ["Si", -3.47, -7.98, 10.52], ["Si", -0.29, -8.08, 11.66], ["Si", -6.18, -9.88, 13.12], ["Si", -2.91, -6.28, 4.21], ["Si", -3.53, -4.48, 0.72], ["Si", -0.25, -4.6, 1.86], ["Si", -6.18, -6.28, 3.2], ["Si", -3.49, -4.46, 5.66], ["Si", -0.3, -4.47, 6.69], ["Si", -6.12, -6.28, 8.17], ["Si", -2.96, -6.28, 14.14], ["Si", -3.47, -4.56, 10.52], ["Si", -0.3, -4.48, 11.65], ["Si", -6.17, -6.28, 13.11], ["Si", -2.99, -2.58, 4.32], ["Si", -3.5, -0.91, 0.74], ["Si", -0.3, -0.9, 1.75], ["Si", -6.19, -2.68, 3.2], ["Si", -2.99, -2.6, 9.29], ["Si", -0.29, -0.81, 6.78], ["Si", -6.17, -2.7, 8.17], ["Si", -2.95, -2.7, 14.15], ["Si", -0.34, -0.9, 11.65], ["Si", -6.18, -2.69, 13.13], ["Si", -3.01, -13.57, 4.33], ["Si", -3.51, -11.67, 0.73], ["Si", -0.3, -11.68, 1.75], ["Si", -2.97, -13.56, 9.27], ["Si", -3.51, -11.69, 5.67], ["Si", -0.26, -11.8, 6.81], ["Si", -6.19, -13.47, 8.17], ["Si", -2.95, -13.47, 14.16], ["Si", -3.51, -11.69, 10.62], ["Si", -0.3, -11.68, 11.66], ["Si", -6.19, -13.47, 13.12], ["Si", -9.41, -9.88, 4.22], ["Si", -9.97, -8.1, 0.73], ["Si", -6.75, -8.09, 1.75], ["Si", -12.67, -9.87, 3.2], ["Si", -9.43, -9.88, 9.18], ["Si", -9.99, -8.09, 5.69], ["Si", -6.73, -8.08, 6.71], ["Si", -12.67, -9.91, 8.15], ["Si", -9.42, -9.88, 14.14], ["Si", -9.99, -8.08, 10.64], ["Si", -6.75, -8.08, 11.66], ["Si", -12.66, -9.88, 13.12], ["Si", -9.45, -6.29, 4.23], ["Si", -9.98, -4.48, 0.73], ["Si", -6.75, -4.49, 1.75], ["Si", -9.43, -6.28, 9.18], ["Si", -9.99, -4.48, 5.69], ["Si", -6.73, -4.49, 6.71], ["Si", -12.71, -6.27, 8.16], ["Si", -9.42, -6.29, 14.15], ["Si", -9.99, -4.48, 10.64], ["Si", -6.75, -4.48, 11.66], ["Si", -12.66, -6.28, 13.12], ["Si", -9.41, -2.69, 4.22], ["Si", -10.0, -0.9, 0.72], ["Si", -6.72, -0.8, 1.86], ["Si", -12.66, -2.71, 3.19], ["Si", -9.42, -2.69, 9.17], ["Si", -9.97, -0.9, 5.68], ["Si", -6.72, -0.9, 6.71], ["Si", -12.66, -2.67, 8.14], ["Si", -9.42, -2.69, 14.14], ["Si", -9.98, -0.9, 10.64], ["Si", -6.71, -0.9, 11.66], ["Si", -12.67, -2.69, 13.11], ["Si", -9.37, -13.47, 4.21], ["Si", -10.0, -11.68, 0.72], ["Si", -6.7, -11.79, 1.86], ["Si", -12.66, -13.48, 3.2], ["Si", -9.45, -13.47, 9.17], ["Si", -9.97, -11.68, 5.68], ["Si", -6.74, -11.68, 6.71], ["Si", -9.41, -13.47, 14.14], ["Si", -9.99, -11.68, 10.64], ["Si", -6.74, -11.68, 11.66], ["Si", -12.66, -13.48, 13.1], ["Ti", -2.07, -9.85, 1.83], ["Ti", -4.38, -8.09, 3.12], ["Ti", -1.15, -8.09, 4.32], ["Ti", -5.34, -9.9, 0.64], ["Ti", -2.08, -9.9, 6.79], ["Ti", -4.36, -8.09, 8.06], ["Ti", -1.14, -8.1, 9.26], ["Ti", -5.32, -9.89, 5.59], ["Ti", -2.11, -9.87, 11.74], ["Ti", -4.36, -8.08, 12.99], ["Ti", -1.13, -8.08, 14.26], ["Ti", -5.29, -9.86, 10.56], ["Ti", -2.13, -6.29, 1.83], ["Ti", -4.37, -4.47, 3.13], ["Ti", -1.18, -4.44, 4.31], ["Ti", -5.34, -6.29, 0.63], ["Ti", -2.09, -6.28, 6.78], ["Ti", -4.34, -4.45, 8.06], ["Ti", -1.17, -4.45, 9.25], ["Ti", -5.3, -6.28, 5.6], ["Ti", -2.09, -6.28, 11.76], ["Ti", -4.36, -4.47, 12.99], ["Ti", -1.13, -4.48, 14.26], ["Ti", -5.34, -6.28, 10.55], ["Ti", -2.09, -2.73, 1.86], ["Ti", -4.4, -0.88, 3.11], ["Ti", -1.1, -0.9, 4.34], ["Ti", -5.35, -2.67, 0.65], ["Ti", -2.09, -2.68, 6.82], ["Ti", -4.38, -0.88, 8.05], ["Ti", -1.13, -0.9, 9.26], ["Ti", -5.33, -2.68, 5.6], ["Ti", -2.13, -2.71, 11.74], ["Ti", -4.37, -0.9, 13.04], ["Ti", -1.15, -0.9, 14.23], ["Ti", -5.29, -2.72, 10.57], ["Ti", -2.12, -13.47, 1.88], ["Ti", -4.36, -11.71, 3.13], ["Ti", -1.15, -11.7, 4.34], ["Ti", -5.3, -13.48, 0.62], ["Ti", -2.15, -13.47, 6.84], ["Ti", -4.36, -11.71, 8.07], ["Ti", -1.18, -11.69, 9.26], ["Ti", -5.32, -13.48, 5.62], ["Ti", -2.1, -13.47, 11.75], ["Ti", -4.37, -11.68, 13.02], ["Ti", -1.14, -11.67, 14.23], ["Ti", -5.31, -13.48, 10.56], ["Ti", -8.54, -9.91, 1.83], ["Ti", -10.84, -8.09, 3.12], ["Ti", -7.61, -8.08, 4.32], ["Ti", -11.81, -9.86, 0.64], ["Ti", -8.55, -9.88, 6.79], ["Ti", -10.87, -8.08, 8.07], ["Ti", -7.61, -8.07, 9.26], ["Ti", -11.81, -9.91, 5.6], ["Ti", -8.56, -9.88, 11.75], ["Ti", -10.84, -8.08, 13.04], ["Ti", -7.6, -8.09, 14.23], ["Ti", -11.8, -9.89, 10.54], ["Ti", -8.57, -6.29, 1.85], ["Ti", -10.84, -4.49, 3.12], ["Ti", -7.61, -4.49, 4.32], ["Ti", -11.77, -6.29, 0.62], ["Ti", -8.55, -6.28, 6.79], ["Ti", -10.86, -4.49, 8.07], ["Ti", -7.61, -4.49, 9.27], ["Ti", -11.8, -6.28, 5.59], ["Ti", -8.56, -6.28, 11.75], ["Ti", -10.84, -4.49, 13.03], ["Ti", -7.61, -4.49, 14.23], ["Ti", -11.81, -6.28, 10.55], ["Ti", -8.54, -2.67, 1.83], ["Ti", -10.85, -0.9, 3.12], ["Ti", -7.59, -0.9, 4.33], ["Ti", -11.82, -2.71, 0.64], ["Ti", -8.55, -2.68, 6.79], ["Ti", -10.85, -0.89, 8.07], ["Ti", -7.6, -0.9, 9.28], ["Ti", -11.8, -2.67, 5.59], ["Ti", -8.55, -2.68, 11.75], ["Ti", -10.85, -0.89, 13.02], ["Ti", -7.59, -0.9, 14.26], ["Ti", -11.8, -2.68, 10.54], ["Ti", -8.59, -13.47, 1.83], ["Ti", -10.85, -11.68, 3.12], ["Ti", -7.6, -11.68, 4.32], ["Ti", -11.81, -13.48, 0.62], ["Ti", -8.55, -13.48, 6.79], ["Ti", -10.84, -11.68, 8.07], ["Ti", -7.61, -11.68, 9.27], ["Ti", -11.77, -13.48, 5.57], ["Ti", -8.55, -13.48, 11.75], ["Ti", -10.85, -11.68, 13.03], ["Ti", -7.59, -11.67, 14.26], ["Ti", -11.8, -13.48, 10.55]]}, "notes_on_the_results": {"doubts": ["The perfect crystal should give zero, but gives 36 µΩ·cm in PBEsol, 36 µΩ·cm in r²SCAN and 36 µΩ·cm in LDA, as the fit can take low transitions between a crystal's own bands for scattering. This value may be too high by about as much.", "The perfect crystal has few or slow carriers, which so few k-points sample poorly, so with few or weak defects the value may be off severalfold."]}, "run_times": ["relaxations with the learned potential PET-MAD, and not DFT, 4 runs (186 to 192 atoms): 19 to 41 s each on 4 vCPUs (AMD EPYC, Intel Xeon).", "PBEsol relaxation, in VASP, 4 runs (186 to 192 atoms): 1,354 to 2,575 s each on 32 vCPUs (AMD EPYC, Intel Xeon).", "r²SCAN single point with optical matrix elements, in VASP, 6 runs (186 to 192 atoms): 2,264 to 13,127 s each on 32 vCPUs (AMD EPYC, Intel Xeon).", "PBEsol single point with optical matrix elements, in VASP, 6 runs (186 to 192 atoms): 1,622 to 7,033 s each on 32 vCPUs (AMD EPYC, Intel Xeon).", "LDA single point with optical matrix elements, in VASP, 6 runs (186 to 192 atoms): 1,778 to 8,516 s each on 32 vCPUs (AMD EPYC)."]}